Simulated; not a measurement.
{"formula": "TmPdZn", "space_group": "Pnma", "property": "plasma frequency and Fermi velocity", "method": {"name": "r²SCAN", "program": "Our DFT code and BoltzTraP2 26.3.1", "known_error": "In our tests on 28 metals, its plasma frequencies missed the measured ones by 13% in the median and were mostly too high, most of all in the magnets Fe and FeSn, at 1.7 and 2.6 times the measured."}, "notes": ["BoltzTraP2 interpolated the bands from 405 irreducible k-points. The sums over the Fermi surface are at 300 K, without spin–orbit coupling. The plasma frequency is Drude's, unscreened. All electrons are taken to have one mean free path λ, which isn't calculated. Correlations that make electrons heavier are left out.", "The remaining notes are on the crystal's structure and ground state.", "Tm is calculated as trivalent, with its 4f electrons held in the core, so their moment and levels are left out. Its PAW file is pslibrary's, regenerated with an added f projector that was set by agreement with VASP."], "structure": {"cell": {"a": 6.929, "b": 3.966, "c": 8.13}, "sites": [["Tm", "4c", 0.0548, 0.25, 0.1891], ["Pd", "4c", 0.2422, 0.25, 0.8786], ["Zn", "4c", 0.1275, 0.25, 0.564]], "relaxed_in": "r²SCAN", "starting_structure": "a calculated one from the Materials Project"}, "values": {"plasma_frequency_eV": 4.25, "rms_fermi_velocity_1e5_m_per_s": 5.64, "resistivity_times_mean_free_path_1e-16_ohm_m2": 16.4, "lowest_plasma_frequency_eV": 3.1, "highest_plasma_frequency_eV": 5.04, "resistivity_times_mean_free_path_along_best_axis_1e-16_ohm_m2": 11.1, "resistivity_times_mean_free_path_along_worst_axis_1e-16_ohm_m2": 31.2}, "ground_state": {"method": "r²SCAN", "program": "our DFT code", "energy_above_hull_meV_per_atom": 0, "magnetic_order_without_4f_moments": "none"}, "notes_on_the_results": {"notes": ["The plasma frequency is 5.04 eV along b, 4.38 along a and 3.10 along c, with a root mean square of 4.25. On their own k-mesh, these sums have 0.40 states per eV and atom at the Fermi level.", "The resistivity times λ is 11.1 × 10⁻¹⁶ Ω m² along b, 16.4 along a and 31.2 along c, with a harmonic mean of 16.4.", "The remaining notes are on the crystal's structure and ground state.", "An estimate puts this formula's other structure higher. It rests on a stored DFT result in VASP's r²SCAN, shifted by a fit to the scale of our DFT code's r²SCAN. Only the shift depends on a structure that a learned potential relaxed."]}, "run_times": {"this_property": ["Our DFT code, r²SCAN single point with band energies, 5 runs (12 atoms, 200 k-points): from 11 s (bands at 168 k-points) to 23 s (bands at 320 k-points) on 16 vCPUs (AMD EPYC), summing to 88 s.", "BoltzTraP2, band interpolation and Boltzmann transport, 3 runs (12 atoms, 8 bands): from 10 s (69 irreducible k-points) to 12 s (405 irreducible k-points) on 4 vCPUs (Intel Xeon), summing to 33 s.", "Together these used 26 vCPU-minutes."]}}